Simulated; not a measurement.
{"material": "amorphous SiO₂/largely crystalline HfO₂ with an oxide layer of 50% Mg and 50% Tm, at 3.6×10¹⁴ cations/cm²", "family": "thinner and thicker dipole layers between amorphous silica and largely crystalline hafnia", "design": {"dopant": "Mg", "codopant": "Tm", "share": 50, "cations": 4}, "added_cations_1e14_per_cm2": {"Mg": 1.81, "Tm": 1.81}, "method": "Learned potentials made this structure. NEP89 quenched the two films, and PET-MAD relaxed them, and then, with every mass set to 25 u, melted the middle of the stack at 5000 K, held it at 3200 K for 4.5 ps, cooled it to 1400 K in 9 ps and then to 100 K, and relaxed it. r²SCAN in our DFT code at 500 eV (PAW, Γ point, dipole correction) then relaxed it for up to 12 steps, towards 0.12 eV/Å. Atoms tagged 0 stayed where the potentials put them, and those tagged 2 moved as one body. The undoped stacks' and crystalline oxides' values were calculated beforehand in our DFT code, with the same PAW files. A threshold shift is the vacuum step of a blank, which is the same stack with a layer of HfO₂, less this stack's. The learned potential is poor for open 4f shells, so it melted Lu in place of Tm, and only the DFT relaxation tells the two apart. There Tm is trivalent, with its 4f electrons held in the core, so their levels are left out of the gap. The blank's layer has as many cations as this one. What HSE06 adds to the blank is taken from a blank with eight. No cell was tested for whether bonds still join the silica to the hafnia.", "check_against_measurements": "At this dose the method failed its check. With La, Al and Y, mean shifts from the blank were 0.165 V off, where predicting no shift gives 0.166, though the three came out in the measured order. From the stack with no layer, which wasn't the check's zero, they were 0.05 V off. The measured values were interpolated or scaled from other doses, and the other elements and quantities are unchecked at this one. Measured with Mg alone, in other stacks: −0.2 V (Ritzenthaler et al., ICICDT 2015) and −0.5 V (Sato et al., VLSI Symposium 2008), both at unknown doses. No measured shift was compared for Tm.", "limits": "There is no silicon channel, gate metal or fixed charge, and the layer was put at the interface by hand. The potentials have no explicit long-range electrostatics. PET-MAD's energies favour large dipoles more than r²SCAN's do, so it probably exaggerates differences between layers. The slab's free faces can set its gap. The melt's height is fixed by an assumed volume for each oxide, which the added thickness mostly repeats.", "note": "This is one small glass. Its step scatters from glass to glass by 0.6 to 1.2 V, depending on the layer, so only the mean of many is a prediction. A state's shares are as our DFT code divides it among the atoms, and another division would give other shares.", "caution": "Some of these results are doubtful; see the notes after them.", "zero_of_the_shifts": "The blank only adds HfO₂ to HfO₂, which should shift nothing, yet its vacuum step lies 0.21 ± 0.05 V from that of the stack with no layer, for an unknown cause. So the zero of these shifts is unsure by about that much, and those from the blank were mostly more negative than the measured ones.", "threshold_shift_of_all_cells_V": {"mean": -0.26, "standard_error": 0.084, "cells": 127, "mean_from_the_stack_with_no_layer": -0.047}, "r2SCAN": {"vacuum_step_hafnia_less_silica_eV": -0.336, "slab_gap_eV": 4.26, "highest_filled_state_shares": {"O": 0.95, "Si": 0.0, "Hf": 0.05, "Tm": 0.0, "Mg": 0.0}, "lowest_empty_state_shares": {"O": 0.67, "Si": 0.14, "Hf": 0.12, "Tm": 0.02, "Mg": 0.05}, "threshold_shift_V": -1.456, "largest_force_left_eV_per_angstrom": 0.044, "dopants": {"Mg": {"effective_coordination_number": 4.12, "oxygen_bond_angstrom": 2.02, "share_of_its_oxygens_on_Si": 0.67, "share_of_its_oxygens_on_Hf": 0.67}, "Tm": {"effective_coordination_number": 5.65, "oxygen_bond_angstrom": 2.219, "share_of_its_oxygens_on_Si": 0.18, "share_of_its_oxygens_on_Hf": 0.91}}, "Si_O_Si_bridges": 45, "oxygens_on_one_Si": 6, "O_O_bonds": 0}, "structure_from_the_learned_potentials": {"cell_angstrom": [10.5, 10.5, 28.0], "elements": "O Si O O O O O O O O O O O Si Si Si O O Si Si O O O O Si Si O Si Si O Si O Si O O O O Si O Si Si O O O Si O O O O O Si O O O O O O O Si O Si O Si O O Si Si Si Si O O O O Hf O O O Hf O O O Hf O O Hf O O Hf Hf O O Hf O O O O Hf O O O O Hf Hf O Hf O Hf Hf O Hf O O O Hf O O Hf O O Hf O O O Hf Hf O Hf O O O O Hf Hf O O Hf O O O O O Hf O O O O Tm O O Mg Mg Tm O", "tags": "100110001110111100110010000011100110110001111101011010011110000111001100121121222111221122211111122121222221211212221121221121112212211221112221111111111", "positions_angstrom": [[7.151, 10.009, 12.775], [8.002, 7.991, 6.226], [7.133, 3.147, 7.597], [7.811, 6.565, 9.671], [2.332, 5.983, 11.072], [8.863, 3.274, 5.69], [6.727, 7.056, 5.84], [1.797, 2.548, 8.676], [0.328, 7.276, 11.942], [7.709, 5.928, 14.62], [4.956, 5.917, 10.301], [3.029, 1.208, 6.762], [10.337, 9.898, 12.282], [5.929, 0.266, 12.06], [10.323, 3.329, 11.952], [2.205, 7.701, 14.435], [7.755, 9.486, 5.565], [6.931, 1.698, 5.341], [7.235, 8.604, 13.588], [3.267, 9.646, 12.182], [6.109, 5.636, 7.973], [7.339, 0.576, 7.701], [0.021, 3.484, 10.364], [2.779, 5.827, 8.578], [5.842, 5.8, 6.386], [6.678, 1.872, 8.468], [9.803, 2.257, 8.145], [6.895, 0.259, 6.142], [4.823, 9.244, 9.72], [2.098, 6.257, 13.654], [1.286, 6.028, 12.273], [10.271, 7.116, 8.358], [10.006, 3.238, 6.827], [2.275, 0.299, 11.659], [6.775, 4.255, 11.521], [5.298, 10.439, 6.144], [8.651, 7.97, 12.938], [7.328, 2.781, 11.326], [10.113, 4.796, 7.273], [2.876, 5.554, 6.978], [8.895, 7.682, 9.016], [7.408, 2.112, 9.89], [8.716, 3.027, 12.236], [5.75, 10.376, 10.477], [9.75, 8.458, 11.828], [0.542, 2.006, 12.534], [8.03, 8.326, 7.811], [3.6, 3.834, 10.531], [1.516, 6.285, 6.393], [4.546, 10.426, 12.812], [0.716, 0.616, 11.694], [4.183, 9.732, 8.31], [6.306, 1.847, 12.191], [0.881, 2.665, 6.178], [4.234, 6.1, 6.255], [9.259, 8.614, 10.29], [2.454, 8.801, 13.258], [3.731, 8.814, 10.851], [3.368, 5.309, 10.009], [3.01, 3.944, 6.785], [10.464, 6.344, 6.934], [6.355, 4.455, 5.57], [4.367, 0.51, 7.348], [0.319, 4.722, 12.589], [0.239, 0.895, 10.167], [6.194, 6.496, 9.347], [2.219, 2.569, 7.097], [7.271, 3.165, 5.985], [0.364, 2.272, 9.341], [5.756, 8.041, 9.252], [9.401, 7.14, 5.928], [5.075, 1.674, 8.25], [7.406, 2.002, 18.989], [9.175, 10.083, 22.231], [2.217, 7.157, 17.275], [0.449, 2.007, 19.034], [5.675, 8.62, 20.838], [9.177, 5.895, 18.474], [2.175, 0.843, 20.651], [2.176, 3.368, 20.84], [7.426, 0.877, 22.607], [7.262, 8.48, 17.178], [2.035, 1.949, 16.984], [7.648, 10.022, 18.355], [7.424, 7.501, 21.128], [3.924, 6.128, 22.599], [5.676, 7.174, 16.938], [7.282, 4.294, 13.731], [2.176, 10.085, 22.233], [3.926, 8.936, 22.659], [9.173, 0.837, 20.648], [5.641, 0.646, 18.478], [7.451, 4.723, 18.629], [9.34, 4.606, 16.892], [9.227, 2.056, 17.047], [7.408, 7.262, 18.901], [7.402, 3.265, 17.086], [3.926, 0.877, 22.603], [2.176, 8.618, 20.841], [2.064, 4.474, 16.946], [5.676, 6.094, 20.646], [2.211, 5.706, 18.596], [3.925, 2.252, 21.132], [9.175, 3.363, 20.843], [5.675, 4.837, 22.228], [7.422, 3.687, 22.658], [3.924, 7.504, 21.13], [0.429, 3.332, 17.403], [7.424, 8.935, 22.655], [3.898, 8.498, 17.358], [3.904, 1.939, 18.954], [0.426, 3.684, 22.658], [7.528, 3.038, 15.104], [5.676, 10.086, 22.231], [9.177, 8.614, 20.84], [0.422, 6.125, 22.608], [9.162, 0.832, 18.594], [4.044, 7.243, 18.993], [9.179, 6.087, 20.647], [2.162, 0.616, 18.442], [2.17, 6.092, 20.649], [3.926, 3.687, 22.658], [0.356, 7.252, 18.979], [0.636, 8.357, 17.254], [0.425, 7.498, 21.133], [0.397, 4.7, 18.903], [5.688, 5.78, 18.498], [0.714, 7.908, 15.131], [0.426, 8.934, 22.659], [7.425, 6.128, 22.599], [2.237, 9.647, 16.931], [2.175, 4.836, 22.231], [7.424, 2.25, 21.133], [9.202, 7.489, 16.956], [3.972, 4.693, 18.77], [0.426, 2.249, 21.132], [5.675, 3.37, 20.837], [5.583, 9.668, 16.984], [7.722, 8.705, 15.15], [0.198, 10.02, 18.332], [5.678, 0.844, 20.651], [9.175, 4.835, 22.232], [0.423, 0.875, 22.603], [5.736, 1.991, 17.031], [5.93, 7.732, 13.412], [5.319, 4.636, 13.719], [5.352, 6.391, 14.93], [5.667, 4.606, 16.741], [3.889, 9.978, 18.783], [9.21, 7.213, 14.945], [4.887, 4.382, 11.843], [3.901, 3.23, 17.211], [3.591, 7.676, 15.279]]}, "structure_after_r2SCAN": {"cell_angstrom": [10.5, 10.5, 28.0], "elements": "O Si O O O O O O O O O O O Si Si Si O O Si Si O O O O Si Si O Si Si O Si O Si O O O O Si O Si Si O O O Si O O O O O Si O O O O O O O Si O Si O Si O O Si Si Si Si O O O O Hf O O O Hf O O O Hf O O Hf O O Hf Hf O O Hf O O O O Hf O O O O Hf Hf O Hf O Hf Hf O Hf O O O Hf O O Hf O O Hf O O O Hf Hf O Hf O O O O Hf Hf O O Hf O O O O O Hf O O O O Tm O O Mg Mg Tm O", "tags": "100110001110111100110010000011100110110001111101011010011110000111001100121121222111221122211111122121222221211212221121221121112212211221112221111111111", "positions_angstrom": [[7.169, 10.093, 12.796], [8.002, 7.991, 6.226], [7.133, 3.147, 7.597], [7.817, 6.564, 9.666], [2.346, 5.946, 11.098], [8.863, 3.274, 5.69], [6.727, 7.056, 5.84], [1.797, 2.548, 8.676], [0.31, 7.252, 11.89], [7.764, 5.994, 14.6], [4.957, 5.935, 10.298], [3.029, 1.208, 6.762], [10.371, 9.89, 12.264], [5.933, 0.296, 12.05], [10.327, 3.324, 11.948], [2.225, 7.738, 14.438], [7.755, 9.486, 5.565], [6.931, 1.698, 5.341], [7.265, 8.676, 13.599], [3.28, 9.656, 12.162], [6.109, 5.636, 7.973], [7.339, 0.576, 7.701], [0.022, 3.478, 10.359], [2.779, 5.827, 8.578], [5.842, 5.8, 6.386], [6.678, 1.872, 8.468], [9.803, 2.257, 8.145], [6.895, 0.259, 6.142], [4.841, 9.244, 9.716], [2.062, 6.287, 13.671], [1.281, 6.031, 12.282], [10.271, 7.116, 8.358], [10.006, 3.238, 6.827], [2.295, 0.309, 11.622], [6.806, 4.291, 11.47], [5.298, 10.439, 6.144], [8.659, 8.024, 12.926], [7.33, 2.805, 11.308], [10.113, 4.796, 7.273], [2.876, 5.554, 6.978], [8.895, 7.682, 9.016], [7.423, 2.109, 9.88], [8.72, 3.016, 12.222], [5.78, 10.366, 10.472], [9.758, 8.463, 11.811], [0.554, 2.001, 12.516], [8.03, 8.326, 7.811], [3.643, 3.827, 10.497], [1.516, 6.285, 6.393], [4.547, 10.453, 12.79], [0.736, 0.612, 11.676], [4.183, 9.732, 8.31], [6.266, 1.894, 12.145], [0.881, 2.665, 6.178], [4.234, 6.1, 6.255], [9.25, 8.628, 10.278], [2.462, 8.808, 13.228], [3.75, 8.813, 10.841], [3.383, 5.311, 10.012], [3.01, 3.944, 6.785], [10.464, 6.344, 6.934], [6.355, 4.455, 5.57], [4.367, 0.51, 7.348], [0.323, 4.713, 12.592], [0.242, 0.889, 10.154], [6.199, 6.498, 9.348], [2.219, 2.569, 7.097], [7.271, 3.165, 5.985], [0.363, 2.268, 9.338], [5.764, 8.041, 9.226], [9.401, 7.14, 5.928], [5.075, 1.674, 8.25], [7.459, 2.142, 18.993], [9.225, 10.208, 22.245], [2.265, 7.291, 17.302], [0.496, 2.133, 19.04], [5.725, 8.745, 20.851], [9.22, 6.019, 18.496], [2.225, 0.968, 20.665], [2.226, 3.493, 20.853], [7.475, 1.002, 22.62], [7.312, 8.61, 17.203], [2.079, 2.069, 16.994], [7.697, 10.161, 18.356], [7.474, 7.626, 21.141], [3.973, 6.253, 22.612], [5.729, 7.311, 16.945], [7.358, 4.364, 13.705], [2.225, 10.21, 22.246], [3.976, 9.06, 22.672], [9.223, 0.962, 20.662], [5.692, 0.777, 18.491], [7.485, 4.852, 18.628], [9.387, 4.747, 16.899], [9.271, 2.182, 17.052], [7.453, 7.396, 18.913], [7.454, 3.386, 17.103], [3.975, 1.002, 22.616], [2.225, 8.743, 20.854], [2.099, 4.613, 16.958], [5.726, 6.219, 20.66], [2.248, 5.832, 18.614], [3.975, 2.378, 21.146], [9.225, 3.488, 20.856], [5.725, 4.962, 22.242], [7.472, 3.812, 22.671], [3.973, 7.629, 21.143], [0.472, 3.461, 17.415], [7.474, 9.06, 22.668], [3.946, 8.632, 17.373], [3.952, 2.066, 18.954], [0.476, 3.809, 22.671], [7.581, 3.146, 15.103], [5.726, 10.211, 22.245], [9.226, 8.739, 20.853], [0.472, 6.25, 22.621], [9.213, 0.96, 18.609], [4.104, 7.376, 19.003], [9.228, 6.212, 20.66], [2.206, 0.742, 18.451], [2.219, 6.217, 20.662], [3.976, 3.812, 22.671], [0.402, 7.376, 18.987], [0.679, 8.481, 17.267], [0.474, 7.623, 21.146], [0.435, 4.819, 18.918], [5.726, 5.918, 18.515], [0.754, 7.997, 15.142], [0.476, 9.059, 22.673], [7.474, 6.253, 22.612], [2.284, 9.769, 16.94], [2.224, 4.961, 22.244], [7.474, 2.375, 21.146], [9.243, 7.606, 16.969], [4.019, 4.825, 18.766], [0.475, 2.374, 21.145], [5.725, 3.494, 20.851], [5.634, 9.798, 17.001], [7.762, 8.786, 15.152], [0.237, 10.151, 18.318], [5.728, 0.968, 20.664], [9.225, 4.96, 22.245], [0.473, 1.0, 22.617], [5.793, 2.12, 17.04], [5.96, 7.808, 13.425], [5.4, 4.699, 13.704], [5.411, 6.437, 14.972], [5.707, 4.752, 16.719], [3.936, 10.104, 18.791], [9.241, 7.281, 14.988], [4.912, 4.358, 11.854], [3.943, 3.356, 17.205], [3.613, 7.716, 15.268]]}, "notes_on_the_results": {"known_limit": "Where our DFT code holds a lanthanide's 4f shell in the core, it uses pslibrary's PAW files with an added f projector. That projector was set by agreement with VASP, so a repeat in VASP isn't wholly independent. "}, "run_times": ["melt and quench of 2 cells with the learned potential PET-MAD, 64 runs (153 atoms): 1,889 to 3,567 s each on 4 vCPUs (AMD EPYC, Intel Xeon).", "r²SCAN relaxation in our DFT code, 128 runs (153 atoms): 100 to 646 s each on 16 vCPUs (AMD EPYC, Intel Xeon).", "HSE06 single point in our DFT code, 4 runs (153 atoms): 414 to 759 s each on 16 vCPUs (AMD EPYC)."]}